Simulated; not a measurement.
{"formula": "RhIr2Ga3", "space_group": "P4/mmm", "property": "electric field gradients and quadrupole couplings", "method": {"name": "r²SCAN", "program": "dft", "known_error": "These runs use's own PAW data, which differ from the ground state's."}, "notes": ["The gradients are for atoms at rest. Vzz is the tensor's principal value of largest size. A coupling is the size of eQVzz/h, for the isotope's tabulated quadrupole moment Q (Stone, IAEA, INDC(NDS)-0833, 2021). A site's number counts its element's sites in the structure's order.", "Spin–orbit coupling is left out, which can move the gradients at and beside Ir. In our tests it moved some heavy elements' by next to nothing, and Bi's in Bi₂Se₃ by over half."], "caution": "Some of these results are doubtful; see the notes after them.", "values": {"sites": {"Rh": {"Vzz_1e21_V_per_m2": 0.68, "asymmetry": 0.0}, "Ir": {"Vzz_1e21_V_per_m2": -1.08, "asymmetry": 0.0, "Vzz_axis": "along c", "isotope": "191Ir", "quadrupole_coupling_size_MHz": 21.3, "highest_NQR_line_MHz": 10.7}, "Ga1": {"Vzz_1e21_V_per_m2": -0.04}, "Ga2": {"Vzz_1e21_V_per_m2": -0.01}}}, "structure": {"cell": {"a": 3.018, "c": 9.053}, "sites": [["Rh", "1a", 0, 0, 0], ["Ir", "2g", 0, 0, 0.3323], ["Ga", "1d", 0.5, 0.5, 0.5], ["Ga", "2h", 0.5, 0.5, 0.1631]], "relaxed_in": "r²SCAN", "starting_structure": "a calculated one from the Alexandria database"}, "ground_state": {"method": "r²SCAN", "program": "dft", "energy_above_hull_meV_per_atom": 5, "magnetic_order": "none"}, "notes_on_the_results": {"notes": ["By Löwdin's projections in the DFT code, Ir's d orbitals hold 8.14 electrons, and dxy + dx²−y² − (dxz + dyz)/2 − dz² is −0.03, with z along the axis of Vzz. These counts move charge from anions to cations, so they compare only between sites with like neighbours, and to about 0.03 electron. A positive imbalance makes Vzz more positive, but uneven p orbitals, which aren't counted, often outweigh it.", "The gradient at Ir is less sure than the known error says.", "At Rh, Ga1 and Ga2, a coarser mesh of k-points may change the gradient by up to a quarter, or by 0.04 × 10²¹ V/m² where it is small.", "At Ga1 the asymmetry comes out as 0.00, and 69Ga's coupling and highest NQR line as 0.161 and 0.08 MHz. Only Vzz is given as a value, and it shows only that the gradient is near zero, since in a metal so small a one may be mostly the k-mesh's noise.", "At Ga2 the asymmetry comes out as 0.00, and 69Ga's coupling and highest NQR line as 0.043 and 0.022 MHz. Only Vzz is given as a value, and it shows only that the gradient is near zero, since in a metal so small a one may be mostly the k-mesh's noise."]}, "run_times": {"this_property": ["r²SCAN single point with electric field gradients (6 atoms, 4,704 k-points): 54 s on 4 vCPUs (Intel Xeon).", "r²SCAN single point with electric field gradients on a coarser k-mesh as a check (6 atoms, 2,250 k-points): 57 s on 4 vCPUs (Intel Xeon).", "r²SCAN single point (6 atoms, 1,024 k-points): 15 s on 4 vCPUs (AMD EPYC).", "Together these used 8.4 vCPU-minutes."]}}